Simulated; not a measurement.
{"formula": "Ti2TaAuC", "space_group": "P4/mmm", "property": "orbital make-up of the electronic states", "method": {"name": "r²SCAN, with Löwdin's projections of the states", "program": "our DFT code", "known_error": "In our tests on 61 crystals, our DFT code and VASP agreed within 0.05 eV on a centre and 1 point on a share nine times in ten, but another choice of orbitals often changes a share by 10 to 60% of itself, and typically moves a centre by 0.1 eV, or by 0.3 for an early metal's d and 0.7 for a metal's p."}, "notes": ["Our DFT code projects the states on free atoms' orbitals, made orthogonal by Löwdin's method, and our own script averages over energy, so counts and shares are approximate.", "A shell's centre is the mean energy of the middle 80% of its filled states, over all its element's atoms, and its marks are the means around their 10% and 90% points. Its count includes its share of the bonds, so a formally empty shell has one too.", "Energies are from the Fermi level, and states are counted down to −12 eV, or −17 for Ti 3d, Ta 5d and C 2p. A shell may have gaps between its marks, so its centre is a mean and needn't be a level. Weight in a distant band can pull a mark far out, and the centre too.", "Densities of states are of both spins, and are converged to about 5%, except beside narrow peaks and in dips. Those at the Fermi level are averaged over about 0.1 eV, so beside a steep edge they take in its tail.", "The rest of the states lies in shells that aren't named, such as most elements' outer s, or in no orbital, as between the atoms. Most metals' empty p shells aren't projected on, so their neighbours' counts and shares take in part of that weight.", "These states are calculated without spin–orbit coupling, which would split Au 5d and Ta 5d."], "caution": "The crystal's structure or ground state is in some doubt; see the notes after the results.", "structure": {"cell": {"a": 4.165, "c": 4.268}, "sites": [["Ti", "2e", 0, 0.5, 0.5], ["Ta", "1a", 0, 0, 0], ["Au", "1c", 0.5, 0.5, 0], ["C", "1b", 0, 0, 0.5]], "relaxed_in": "r²SCAN", "starting_structure": "a calculated one from the Alexandria database"}, "values": {"filled_shells": {"Ti 3d": {"electrons_per_atom": 2.8, "centre_eV": -2.2, "lower_mark_eV": -6.0, "upper_mark_eV": -0.3}, "Ta 5d": {"electrons_per_atom": 4.0, "centre_eV": -2.84, "lower_mark_eV": -6.7, "upper_mark_eV": -0.6}, "Au 5d": {"electrons_per_atom": 9.5, "centre_eV": -5.18, "lower_mark_eV": -5.8, "upper_mark_eV": -4.0}, "C 2p": {"electrons_per_atom": 3.4, "centre_eV": -4.08, "lower_mark_eV": -6.2, "upper_mark_eV": -2.3}}, "states_at_the_fermi_level_per_eV_per_atom": 0.79, "mean_states_per_eV_per_atom_in_ranges_from_the_fermi_level": {"−1.5 to 0 eV": 0.76, "−0.3 to 0 eV": 0.7, "0 to 0.3 eV": 0.58, "0 to 1.5 eV": 0.82}, "shares_at_the_fermi_level_percent": {"Ti 3d": 65, "Ta 5d": 27, "Au 5d": 4, "C 2p": 1, "the rest": 3}, "states_at_the_fermi_level_per_eV_per_atom_of_its_element": {"Ti 3d": 1.28, "Ta 5d": 1.05, "Au 5d": 0.16, "C 2p": 0.051}}, "ground_state": {"method": "r²SCAN", "program": "our DFT code", "energy_above_hull_meV_per_atom": 106, "magnetic_order": "ferromagnetic"}, "notes_on_the_results": {"notes": ["Within 1.5 eV of the Fermi level the density of states, per eV and atom and averaged over about 0.1 eV, is highest (1.23) at −1.30 eV. It stays above half of that from −1.58 to −0.78 eV, which reaches beyond those 1.5 eV. Within 1.5 eV of the Fermi level it is lowest (0.30) at −0.50 eV.", "The remaining notes are on the crystal's structure and ground state.", "DFT often gives a metal weak moments that the real one lacks, so this one's may not be real."]}, "run_times": {"this_property": ["Our DFT code, r²SCAN single point with density of states (5 atoms, 648 k-points, 3,840-point k-mesh for the density of states, spin-polarised): 15 s on 16 vCPUs (AMD EPYC)."]}}